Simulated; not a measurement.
{"fragment": "AlO", "formula": "AlO", "face": "Mo(111)", "about": "Part of a network of reactions for the thermal atomic layer deposition of Mo on itself. The slab was cut from the crystal at rev-vdW-DF2's lattice (a = 3.149 Å), and is 9.7 Å thick, with its lowest 50% of atoms held. In rev-vdW-DF2 its surface energy is 8% above that of the lowest face that was tried, (110). In rev-vdW-DF2's tests of this slab with Cl, CO and an adatom, a finer k-mesh than the energies' moved an energy of adsorption by up to 0.03 eV (1.5%), a wider cell (where the site was the same) by 0.010 eV (0.6%), and more held layers by 0.06 eV (3.7%), where the percentages are of those energies' mean size.", "method": "Plane-wave PAW DFT. rev-vdW-DF2 made the structures and vibrations, from starts that learned potentials proposed, and r²SCAN+rVV10, optB88-vdW and RPBE are single points on those structures. optB88-vdW is close kin to rev-vdW-DF2, so their agreement shows little, and RPBE has no dispersion, so it binds large fragments too weakly. A star marks what is adsorbed. Each fragment is alone in its cell on a clean face, where a film that grows is crowded and rough. Energies are electronic, with no zero-point energy unless they say so. The slab is Mo84, with its lowest 42 atoms held, in a cell of 1.20 nm² by 25 Å, with a dipole correction. Its k-mesh is 2×2 shifted for structures and 3×3 shifted for energies, which are extrapolated from a Gaussian smearing of 0.2 eV. Each energy had a search for lower electronic states. rev-vdW-DF2's also tested for a magnet, and the other methods have spin only where it found one. Free molecules and solids were relaxed in rev-vdW-DF2 too, in cells and meshes of their own, and each method has one cutoff for them and the slab. Atoms count as bonded within 1.22 times the sum of their covalent radii plus 0.1 Å, and hollows of different stacking aren't told apart. Wavenumbers are with the slab held still, so by the reduced mass the stretch of a bond to one of its atoms is too low, by up to about half where that atom is much the lighter.", "search": "The learned potential PET-MAD relaxed 40 starts, which were made by docking it at random sites. It then tried 16 changes to the lowest. Another learned potential relaxed 48 more starts. DFT relaxed 2 of the proposed structures.", "known_errors": ["Against 9 binding energies of H, O and small molecules on Ru, Rh and Ir, derived from measurements, the mean absolute error was 0.33 eV (29% of the mean size) in rev-vdW-DF2, 0.49 (43%) in r²SCAN+rVV10, 0.33 (29%) in optB88-vdW and 0.29 (25%) in RPBE. In rev-vdW-DF2, all of them were too strong. RPBE's error is mostly that of NH₃ and two alkanes, which it binds too weakly or not at all. In rev-vdW-DF2, 7 differences between them of over 0.2 eV (0.61 on average) were 25% off, and 100% had the right sign. So rev-vdW-DF2 missed our pass mark (0.2 eV and 25%, with differences under 50% off and 85% right in sign). Trends between faces are barely tested. No measured case had a halogen, a precursor or a large ligand, or was on Mo or a compound.", "In all 26 whole reactions that were checked against tabulated enthalpies (of metal halides, carbonyls and RuO₄), all four methods put the way from the gaseous precursor to the film too far uphill, by a mean 1.6 to 1.9 eV a molecule (47% to 57% of the mean size). Their spread doesn't show this error, and how it's shared among the steps is unknown.", "A random 75 early fragments were searched again, about three times as hard and from another seed. In rev-vdW-DF2 that found a state over 0.1 eV lower (3% of a mean formation energy) in 6 of them, by at most 0.8 eV. The larger ones among them had had about 50 to 65 starts on PET-MAD, where later ones have 112."], "formation_energy_eV": {"reaction": "Al(solid) + H2O(g) → AlO* + H2(g)", "rev-vdW-DF2": -2.73, "r²SCAN+rVV10": -2.89, "optB88-vdW": -2.85, "RPBE": -2.22, "range": "0.67 eV, 25% of their mean size (0.16 eV without RPBE)", "signs": "agree"}, "in_rev-vdW-DF2": {"bonded": "Al to 7 Mo; O to 2 Mo", "bonds_to_the_slab_Å": {"Al1–Mo(s)": [2.68, 2.7, 2.82, 2.86, 3.01, 3.06, 3.11], "O2–Mo(s)": [2.08, 2.17]}, "own_bonds_Å": {"Al1–O2": 1.83}, "bader_charge_e": -0.4, "bader_charges_e": {"Al1": 0.95, "O2": -1.35}, "work_function_eV": {"clean": 4.27, "with_it": 4.34}, "d_band_centre_of_the_bonded_atoms_when_clean_eV": -0.17, "largest_move_of_a_slab_atom_Å": 0.2, "wavenumbers_cm-1": "167 191 214 240 401 560", "poses_and_their_eV_above_it_on_the_structures_mesh": [["Al to 7 Mo; O to 2 Mo", 0.0], ["Al to 7 Mo; O to 1 Mo", 0.03]], "structure_Å": "Al1 0.00 0.00 1.03; O2 0.65 1.70 1.27; Mo(s) 0.04 0.09 -1.64; Mo(s) -2.46 0.59 -0.68; Mo(s) 0.86 -2.33 -0.67; Mo(s) 1.70 2.03 -0.61; Mo(s) -0.83 2.52 0.06; Mo(s) 2.63 -0.48 0.04; Mo(s) -1.68 -1.86 0.03"}, "run_times": ["a search for a fragment's poses with the learned potential PET-MAD (86 atoms): 143 s on 16 vCPUs (AMD EPYC).", "relaxations with a learned potential, and not DFT (86 atoms): 8 s on one shared H100.", "rev-vdW-DF2 relaxation of a slab, 3 runs (84 to 86 atoms): 71 to 102 s each on 16 vCPUs (AMD EPYC, Intel Xeon).", "rev-vdW-DF2 single point on a slab, with a search for lower electronic states, 4 runs (84 to 86 atoms): 55 to 929 s each on 16 vCPUs (AMD EPYC, Intel Xeon).", "r²SCAN+rVV10 single point on a slab, with a search for lower electronic states, 2 runs (84 to 86 atoms): 183 to 265 s each on 16 vCPUs (AMD EPYC).", "optB88-vdW single point on a slab, with a search for lower electronic states, 2 runs (84 to 86 atoms): 81 to 102 s each on 16 vCPUs (AMD EPYC, Intel Xeon).", "RPBE single point on a slab, with a search for lower electronic states, 2 runs (84 to 86 atoms): 168 to 214 s each on 16 vCPUs (Intel Xeon).", "rev-vdW-DF2 force constants of an adsorbate by finite differences in the DFT code (86 atoms): 286 s on 16 vCPUs (AMD EPYC)."]}